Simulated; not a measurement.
{"formula": "SrSn2Cl6·5H2O", "space_group": "C2/c", "property": "point defect", "of": {"defect": "N on O's site", "site": ["O", "8f", 0.1822, 0.0737, 0.3152]}, "method": {"name": "r²SCAN+rVV10 supercell at one k-point, searched from several starting structures in PBEsol, corrected for its size, and set against HSE06's band edges", "program": "VASP 6.6.1, with our DFT code for the band edges and the permittivity, and pydefect 0.10.1 for the correction", "known_error": "Twenty-four acceptors' levels were 0.26 eV from measured ones on average, and mostly too deep; formation energies were 0.5 eV off for Schottky and Frenkel pairs, nearly all in halides, and a like calculation of neutral oxygen vacancies was 0.8 eV off."}, "notes": ["Charges from +1 to −1 were calculated, in a supercell of 96 atoms whose images lie 10.6 Å apart. There, at one mean-value k-point, away from Γ, VASP relaxed 13 defect structures with PBEsol, and then, with r²SCAN+rVV10, the best at each charge that the defect held. A relaxation stops, often at its first step in the second functional, once it is predicted to gain under 4 meV more in the first or 8 meV in the second, and that gain is counted. One that runs out of steps may have up to 50 meV left. The size correction (after Kumagai and Oba) uses a static permittivity of 9.8 to 15.2 by axis. Of three sites it is on the one that is lowest at a charge of −1, by 0.30 and 1.19 eV in PBEsol. Its other charges were started only there, and on another site its levels may differ.", "The remaining notes are on the crystal's structure and ground state.", "The gap in r²SCAN+rVV10 is typically 20 to 30% too narrow, by our tests."], "caution": "Some of these results are doubtful; see the notes after them.", "structure": {"cell": {"a": 14.737, "b": 11.898, "c": 8.95, "beta": 115.77}, "sites": [["Sr", "4e", 0, 0.0076, 0.25], ["Sn", "8f", 0.1331, 0.3954, 0.9806], ["O", "4e", 0, 0.218, 0.25], ["O", "8f", 0.0757, 0.0911, 0.5627], ["O", "8f", 0.1822, 0.0737, 0.3152], ["H", "8f", 0.0573, 0.2673, 0.2741], ["H", "8f", 0.0567, 0.1702, 0.5439], ["H", "8f", 0.1489, 0.0936, 0.6241], ["H", "8f", 0.1861, 0.117, 0.2259], ["H", "8f", 0.2226, 0.1152, 0.4157], ["Cl", "8f", 0.0576, 0.3668, 0.5935], ["Cl", "8f", 0.1416, 0.1739, 0.9634], ["Cl", "8f", 0.1909, 0.3592, 0.3004]], "relaxed_in": "r²SCAN+rVV10", "starting_structure": "a calculated one from the Materials Project"}, "values": {"host_band_gap_eV": 4.82, "stable_charges": [1, -1], "transition_levels": [{"charges": "+1/-1", "above_valence_band_eV": 1.61, "below_conduction_band_eV": 3.21}], "formation_energy_with_fermi_level_at_valence_band_top_eV": {"+1": 0.75, "0": 2.71, "-1": 3.98}, "formation_energy_with_fermi_level_in_mid_gap_eV": 1.57, "growth_for_these_energies": {"chemical_potentials_from_elements_at_0_K_eV": {"N": -1.44, "O": -2.52}, "in_equilibrium_with": ["solid SnCl₂ from the Materials Project", "solid SnCl₂·2H₂O from the Materials Project", "solid SnO₂ from the Materials Project", "solid (NH₄)₂SnCl₆ from the Materials Project", "solid SnCl₄·5H₂O from the Materials Project"]}, "capture_of_a_carrier": {"charge_before": 0, "captures": "electron", "zero_phonon_line_eV": 3.55, "relaxation_energy_eV": 1.39, "mean_phonon_energy_meV": 44, "huang_rhys_factor": null, "classical_barrier_to_nonradiative_capture_eV": 0.84, "emission_peak_if_radiative_eV": 2.16, "emission_width_at_300_K_eV": 0.7}}, "ground_state": {"method": "r²SCAN+rVV10", "program": "our DFT code", "energy_above_hull_meV_per_atom": 2, "magnetic_order": "none"}, "notes_on_the_results": {"notes": ["Aligned by the mean electrostatic potential, HSE06's valence-band top lies 0.34 eV below r²SCAN+rVV10's, and its conduction-band bottom 0.26 eV above r²SCAN+rVV10's, whose gap is 4.22 eV with the supercell's settings. These values leave out spin–orbit coupling, which narrows the ground state's gap by 0.09 eV. Unless it is said below, a deep level stays put while those edges move, so its depth changes by that edge's shift.", "The level (+1/−1) takes more than one electron at once (negative U), and there the charge 0 lies 0.34 eV higher.", "At a charge of −1, it has 2 H at 1.02 Å, where O had 2 H at 0.97 Å, and one Sn atom has moved 1.0 Å towards the defect's site. At a charge of +1, it has 2 H at 1.03 Å, where O had 2 H at 0.97 Å, and lies 1.3 Å off the site, and one H atom has moved 1.6 Å off its site.", "By these energies the crystal can't form from Cl₂, H₂ and O₂ at 1000 K and 1 bar (−1.20 eV for Cl, −0.71 eV for H and −1.10 eV for O), so, of the growths that its competing phases allow, the one that needs the least of those gases is taken, whether or not it is the best. These energies put the crystal 2 meV per atom above its competing phases of other formulas, which is within the functional's error, so it is taken as level with them, which narrows the chemical potentials' range or fixes them.", "At a charge of 0 the defect can capture an electron from the conduction-band bottom, which frees 3.55 eV. The atoms then move, by 8.8 amu^½ Å in mass-weighted distance, and give 1.39 eV to phonons, so the emission peaks at 2.16 eV. Of that relaxation, 0.36 eV is the correction for the cell's size, mostly for the ions' polarisation beyond it. The motion and its forces are only those within the cell. By the forces that set off that motion, the phonons' mean energy is 44 meV, and so the Huang–Rhys factor is 32. That makes the band 0.58 eV wide at half its height in the cold, and 0.70 eV at 300 K. The two states' parabolas cross 0.84 eV up, which is the classical barrier to capture without light. Any error in HSE06's gap passes into these energies. This capture is at the level (0/−1), 1.27 eV above the valence-band top and 3.55 eV below the conduction-band bottom. That isn't among the levels above, since the state at a charge of 0 misses being stable by 0.34 eV where it comes nearest. In that state, with one unpaired electron and 47% of the atoms' spin on one Sn, it has 2 H at 1.02 Å, where O had 2 H at 0.97 Å, and one Sn atom has moved 1.3 Å towards the defect's site. Stiff modes rule the phonons' mean energy, and far softer ones the atoms' motion, so that Huang–Rhys factor can't be trusted. The electron is taken from its band's edge, though by this method it first traps itself in this crystal, by 1.37 eV, which would lower the zero-phonon line by as much. In our tests in GaN, this method's emission peaks were 0.15 to 0.9 eV too low.", "At a charge of +1 at least one starting structure didn't settle, or rearranged the whole cell, and is left out.", "With the Fermi level less than 0.85 eV below the conduction-band bottom its energy is below zero, so it would form until it had pushed the Fermi level back.", "Only the nearest neighbours are listed, so longer bonds may be left out. HSE06 often makes so wide a gap too narrow, by a few tenths of an eV or, in the widest, by over 2 eV, so levels may lie further from one edge or both than is given, and one just inside the true gap may be missed. The edges' error also passes into the formation energies of charged states, and of those with a shallow or localised carrier."]}, "run_times": {"this_property": ["Our DFT code, r²SCAN single point, 2 runs (48 atoms): 11 s (18 k-points) and 36 s (75 k-points) on 16 vCPUs.", "Our DFT code, r²SCAN single point with band energies, 3 runs (48 atoms, 18 k-points): from 26 s (bands at 45 k-points) to 37 s (bands at 75 k-points) on 16 vCPUs (AMD EPYC), summing to 93 s.", "Our DFT code, HSE06 single point with band energies (48 atoms, 12 k-points, bands at 4 k-points): 3.1 min on 32 vCPUs (AMD EPYC).", "Our DFT code, r²SCAN single point with band energies (48 atoms, 36 k-points, bands at 4 k-points): 13 s on 16 vCPUs (AMD EPYC).", "Our DFT code, r²SCAN DFPT Γ-point phonons, permittivity and Born charges with their ground state (48 atoms, 18 k-points, further k-points of its own for the field's response): 2.3 min on 16 vCPUs (AMD EPYC).", "pydefect, finite-size charge corrections, 15 runs: 2 to 4 s each on 4 vCPUs, summing to 40 s.", "Its runs, timed or not, include those on the perfect crystal, and any on an element, but not those behind its hull of competing phases."]}}